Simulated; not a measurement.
{"formula": "NiRh4Al3", "space_group": "P4/mmm", "property": "surface energy and work function", "of": {"face": "(1 0 1)", "terminations": ["half a plane of Rh, with 2 Al at 0.85 Å beneath it as cut", "half a plane of Rh, with NiAl at 0.86 Å beneath it as cut"]}, "method": {"name": "r²SCAN on a slab", "program": "dft", "known_error": "In our r²SCAN tests on four faces of Fe and Ni, work functions were 0.25 to 1.0 eV too low, and Fe's mean surface energy matched measurement; other magnets' are untested."}, "notes": ["The slab was started in the crystal's magnetic order, and no other was tried at the face.", "The surface stress is rough: in our test on one face of a metal, it went from 0.8 to 1.9 N/m with the mesh and the thickness.", "The moments are sizes, for each element's outermost atoms, however deep those lie. Each is within a sphere whose radius is about 0.4 of its atom's shortest bond, so a change in that bond at the face changes the value by that alone.", "The cut leaves half of one plane on each side, and a face that ends in a whole plane can have very different values.", "The cut breaks 26.3 Rh–Al (2.56 to 2.58 Å), 19.7 Rh–Rh (2.97 to 3.00 Å), 13.1 Ni–Rh (2.57 Å), 9.9 Al–Al (2.96 to 2.97 Å) and 9.9 Ni–Al (2.96 to 2.97 Å) bonds per nm², for the two new faces together.", "The slab's two sides differ, so its energy and stress are their means, and any pair of numbers is in the order of the terminations.", "The slab is bare and stoichiometric. A learned potential (PET-OMat) chose its cut and starting positions, from which r²SCAN relaxed it, with its middle held. A reconstruction may have been missed, and no other thickness was tried.", "The remaining notes are on the crystal's structure and ground state.", "r²SCAN can give a metal moments that are too large, or that the real one lacks, and can choose the wrong order."], "caution": "The crystal's structure or ground state is in some doubt; see the notes after the results.", "structure": {"cell": {"a": 4.194, "c": 5.929}, "sites": [["Ni", "1a", 0, 0, 0], ["Rh", "4i", 0, 0.5, 0.2517], ["Al", "1b", 0, 0, 0.5], ["Al", "1c", 0.5, 0.5, 0], ["Al", "1d", 0.5, 0.5, 0.5]], "relaxed_in": "r²SCAN", "starting_structure": "a calculated one from the Alexandria database", "slab": {"atoms": 48, "thickness_A": 10.3, "surface_cell": {"a": 7.27, "b": 8.37, "gamma": 90.0}}}, "values": {"mean_surface_energy_J_per_m2": 2.65, "work_function_eV": [4.6, 4.54], "mean_tensile_surface_stress_averaged_over_directions_N_per_m": 2.1, "outer_atoms_move_out_from_slab_middle_A": [{"Rh": -0.21}, {"Rh": -0.24}], "moment_within_spheres_of_topmost_atoms_μB": [{"Ni": 0.9}, {"Ni": 1.14}], "their_moment_within_spheres_in_the_crystal_μB": [{"Ni": 1.13}, {"Ni": 1.13}]}, "ground_state": {"method": "r²SCAN", "program": "dft", "energy_above_hull_meV_per_atom": 5, "magnetic_order": "ferromagnetic", "kind_of_order_is_decided_in_this_method": false}, "notes_on_the_results": {"notes": ["Another cut of this face gives 2.65 J/m², as the mean of its two sides.", "Another cut of this face gives 2.64 J/m².", "The remaining notes are on the crystal's structure and ground state.", "The magnetic order is undecided, since an order that lay near or below parallel spins in rougher runs has no final run on this structure."]}, "run_times": {"this_property": ["The learned potential PET-OMat, first guess at the structure, which DFT may not use (16 atoms): 10 s on 4 vCPUs (AMD EPYC).", "The learned potential PET-OMat, screening and relaxations of candidate slabs, 5 runs: from 21 s (at most 96 atoms, 1 face) to 75 s (at most 96 atoms, 11 faces) on 16 vCPUs, summing to 3.4 min.", "r²SCAN relaxation in a fixed cell, 5 runs (spin-polarised, cell with vacuum): from 52 s (32 atoms, 45 k-points, 4 steps) to 4.6 min (48 atoms, 25 k-points, 5 steps) on 16 vCPUs, summing to 12 min.", "r²SCAN single point, 8 runs (spin-polarised): from 27 s (16 atoms, 1,040 k-points) to 3.6 min (32 atoms, 130 k-points, cell with vacuum) on 16 vCPUs, summing to 16 min.", "Together these used 8.5 vCPU-hours.", "These runs were for 5 cuts of its faces together."]}}